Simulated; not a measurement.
{"formula": "Sc8Fe2Au", "space_group": "C2/m", "property": "plasma frequency and Fermi velocity", "method": {"name": "r²SCAN", "program": "The DFT code and BoltzTraP2 26.3.1", "known_error": "In our tests on 28 metals, its plasma frequencies missed the measured ones by 13% in the median and were mostly too high, most of all in the magnets Fe and FeSn, at 1.7 and 2.6 times the measured."}, "notes": ["BoltzTraP2 interpolated the bands from 954 irreducible k-points. The sums over the Fermi surface are at 300 K, without spin–orbit coupling. The plasma frequency is Drude's, unscreened. All electrons are taken to have one mean free path λ, which isn't calculated. Correlations that make electrons heavier are left out.", "These are the figures of the magnetic order that is given, and can change much with that order.", "The remaining notes are on the crystal's structure and ground state.", "r²SCAN puts the magnetic metals Cr, Fe and Co too low in energy beside many of their compounds, so one that has been made can seem unstable, most of all where that element is among its competing phases.", "r²SCAN can give a metal moments that are too large, or that the real one lacks, and can choose the wrong order."], "structure": {"cell": {"a": 8.017, "b": 12.107, "c": 4.955, "beta": 105.76}, "sites": [["Sc", "4g", 0, 0.234, 0], ["Sc", "4i", 0.3725, 0, 0.1918], ["Sc", "8j", 0.1974, 0.1321, 0.5888], ["Fe", "4h", 0, 0.3151, 0.5], ["Au", "2a", 0, 0, 0]], "relaxed_in": "r²SCAN", "starting_structure": "a calculated one from the Alexandria database"}, "values": {"plasma_frequency_eV": 1.28, "rms_fermi_velocity_1e5_m_per_s": 1.42, "resistivity_times_mean_free_path_1e-16_ohm_m2": 47.1, "lowest_plasma_frequency_eV": 1.1, "highest_plasma_frequency_eV": 1.53, "resistivity_times_mean_free_path_along_best_axis_1e-16_ohm_m2": 36.5, "resistivity_times_mean_free_path_along_worst_axis_1e-16_ohm_m2": 59.2}, "ground_state": {"method": "r²SCAN", "program": "dft", "energy_above_hull_meV_per_atom": 162, "magnetic_order": "antiferromagnetic"}, "notes_on_the_results": {"notes": ["The plasma frequency is 1.53 eV at 5° from the normal to the bc plane, 1.16 at 5° from c and 1.10 along b, with a root mean square of 1.28. On their own k-mesh, these sums have 0.65 states per eV and atom at the Fermi level.", "The resistivity times λ is 36.5 × 10⁻¹⁶ Ω m² at 5° from a, 51.6 at 5° from the normal to the ab plane and 59.2 along b, with a harmonic mean of 47.1."]}, "run_times": {"this_property": ["r²SCAN single point with band energies, 9 runs (22 atoms, 192 k-points, spin-polarised): from 98 s (bands at 54 k-points) to 4.0 min (bands at 320 k-points) on 16 vCPUs (AMD EPYC), summing to 27 min.", "BoltzTraP2, band interpolation and Boltzmann transport, 4 runs (22 atoms): from 5 s (24 bands, 54 irreducible k-points) to 10 s (26 bands, 954 irreducible k-points) on 4 vCPUs (AMD EPYC), summing to 27 s.", "Together these used 7.2 vCPU-hours."]}}